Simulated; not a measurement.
{"formula": "LaCo2Al", "space_group": "R-3m", "property": "altermagnetism and spin splitting", "method": {"name": "r²SCAN", "program": "dft", "known_error": "Its classing of a given order agreed with a second analysis for all 137 antiferromagnets in our tests, so it is as sure as the calculated order and structure."}, "notes": ["The remaining notes are on the crystal's structure and ground state.", "r²SCAN puts the magnetic metals Cr, Fe and Co too low in energy beside many of their compounds, so one that has been made can seem unstable, most of all where that element is among its competing phases.", "r²SCAN can give a metal moments that are too large, or that the real one lacks, and can choose the wrong order."], "structure": {"cell": {"a": 4.215, "c": 15.496}, "sites": [["La", "3a", 0, 0, 0], ["Co", "6c", 0, 0, 0.1783], ["Al", "3b", 0, 0, 0.5]], "relaxed_in": "r²SCAN", "starting_structure": "a calculated one from the Alexandria database"}, "values": {"is_altermagnet": false, "largest_spin_moment_within_a_sphere_μB": 1.68}, "ground_state": {"method": "r²SCAN", "program": "dft", "energy_above_hull_meV_per_atom": 88, "magnetic_order": "antiferromagnetic"}, "notes_on_the_results": {"notes": ["In the calculated order, spins are parallel out to 4.88 Å, and opposed in all of the Co–Co pairs at 5.39 Å and in all at 5.53 Å. The real crystal's pattern can be another.", "It isn't an altermagnet, since a translation takes one spin's atoms to the other's, which makes the two spins' bands the same at every k-point. None of the orders that were searched is one."]}}